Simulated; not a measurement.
{"formula": "TlNi(SO4)2", "space_group": "C2/m", "property": "magnetic ground state among collinear orders", "method": {"name": "r²SCAN+U (U = 2.4 eV on Ni)", "program": "our DFT code", "known_error": "On oxides and halides with a U in our tests, it told rightly whether a magnet has a net moment or is an antiferromagnet in 158 of 184, missed measured ordered moments by 0.3 μB on average, and gave an order to 10 of 11 that really have none. Its competing phases and elements may have used any of our builds. Put on one zero, their energies agreed within 0.13 meV per atom in nine of ten, but about one magnetic run in fifty ended in another state."}, "notes": ["The moments are spins alone, and a site's is that within a sphere whose radius is about 0.4 of its atom's shortest bond.", "A label such as O2 counts that element's sites, in the structure's order.", "The values with spin–orbit coupling rest on a further run, with no atom moved and the spins started along c. All the others leave it out.", "The polarisation is averaged over about 0.1 eV."], "caution": "Some of these results are doubtful; see the notes after them.", "structure": {"cell": {"a": 8.205, "b": 5.13, "c": 8.086, "beta": 94.13}, "sites": [["Tl", "2a", 0, 0, 0], ["Ni", "2c", 0, 0, 0.5], ["S", "4i", 0.3742, 0, 0.6873], ["O", "4i", 0.2463, 0, 0.5531], ["O", "4i", 0.3171, 0, 0.8545], ["O", "8j", 0.0198, 0.2636, 0.3259]], "relaxed_in": "r²SCAN+U (U = 2.4 eV on Ni)", "starting_structure": "a calculated one from the Alexandria database"}, "values": {"magnetic_order": "ferromagnetic", "kind_of_order_is_decided_in_this_method": false, "net_moment_μB_per_formula_unit": 1.0, "magnetisation_T": 0.069, "site_moments_μB": {"Ni": 1.47, "O2": -0.07, "O3": -0.06}, "spin_polarisation_at_fermi_level_percent": 99, "whole_band_gap_of_the_insulating_spin_eV": 3.49, "with_spin_orbit": {"sizes_of_spin_moments_μB": {"Ni": 1.47}, "net_spin_moment_μB_per_formula_unit": 1.0}, "without_it_on_the_same_k_points": {"sizes_of_spin_moments_μB": {"Ni": 1.47}, "net_spin_moment_μB_per_formula_unit": 1.0}, "list_of_orders": [{"order": "parallel spins", "energy_meV_per_magnetic_atom": 0}, {"order": "spins opposed in none of the Ni–Ni pairs at 4.84 Å, none at 5.13 Å and all at 8.09 Å", "energy_meV_per_magnetic_atom": 0.9}, {"order": "spins opposed in half of the Ni–Ni pairs at 4.84 Å, none at 5.13 Å and all at 8.09 Å", "energy_meV_per_magnetic_atom": 8.8}, {"order": "spins opposed in all of the Ni–Ni pairs at 4.84 Å, none at 5.13 Å and all at 8.09 Å", "energy_meV_per_magnetic_atom": 20}]}, "ground_state": {"method": "r²SCAN+U", "program": "our DFT code", "energy_above_hull_meV_per_atom": 86}, "repeats": [{"of": "relaxation and ground state", "report": ["VASP relaxed TlNi(SO₄)₂ again in r²SCAN+U, from our DFT code's structure and magnetic order, with VASP's own PAW files. Our DFT code's values are in brackets.", "It has space group C2/m, with a = 8.193 Å (8.205 Å), b = 5.116 Å (5.130 Å), c = 8.114 Å (8.086 Å), β = 94.37° (94.13°), and no atom shifted by more than 0.019 Å within the cell.", "Formation energy: −1.367 eV per atom (−1.382).", "Volume: 14.13 Å³ per atom (14.15).", "Gap: 0.00 eV (0.00).", "Net moment: 1.00 μB per formula unit (1.00).", "Largest site moment: 1.45 μB (1.47).", "VASP's U acts within its atomic spheres, on other orbitals than our DFT code's, so the codes differ more than they would without a U. VASP's fitted energies for Ni and O were matched to our DFT code's results, so the formation energies agree partly by construction.", "The repeat ended in the magnetic order that it was started in.", "VASP can't search for the lowest filling of the d orbitals, so it was started from the one that our DFT code found, and kept that. Started from free atoms instead, it finds another filling, with no gap, 13 meV per atom higher."], "run_times": {"this_calculation": ["The learned potential PET-OMat, finite-difference Hessian to precondition DFT's relaxation (12 atoms): 13 s on 4 vCPUs (AMD EPYC).", "VASP, r²SCAN+U relaxation (12 atoms, 576 k-points, spin-polarised, 9 steps): 3.0 h on 32 vCPUs (AMD EPYC).", "VASP, r²SCAN+U single point (12 atoms, 576 k-points, spin-polarised): 3.5 h on 16 vCPUs (AMD EPYC).", "VASP, r²SCAN+U single point with band energies, 3 runs (12 atoms, 576 k-points, spin-polarised): from 20 min (bands at 256 k-points) to 81 min (bands at 986 k-points) on 32 vCPUs (AMD EPYC), summing to 2.6 h.", "Together these used 236 vCPU-hours."]}}], "notes_on_the_results": {"notes": ["A second start reached a lower form with another magnetic state, so the kind of order isn't decided.", "By their coarse meshes of k-points, the list's energies can be several meV off.", "Started from a learned potential's guess instead, DFT relaxes the crystal into another form, with space group C2/m and 12.76 Å³ per atom, which is 31 meV per atom lower, and which the energy above the hull doesn't count. That form is antiferromagnetic, with moments of up to 1.74 μB within atomic spheres.", "The magnetic order is undecided, since the lowest states are too close to rank with confidence. One of them has opposed spins and no net moment, and the values are for another.", "This is the lowest state found from eight collinear starts. The list's distances and energies, per Ni, are from rougher runs with fewer k-points, on the structure relaxed from parallel spins. With the two compared states relaxed and with the full k-points, the best other state lies 0.8 meV per Ni higher. The list leaves out further states, from +22 up.", "The electrons with a U may settle in several states, and this is the lowest that a search found in this cell.", "It is a half-metal, with its gap in the minority spin.", "The crystal comes out as a metal with its U, which suits insulators: a U favours moments, and an order of charges or orbitals that would open a gap can be missed."]}}